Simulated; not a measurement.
{"formula": "Sc2NbCo5Si2", "space_group": "P4/mbm", "property": "magnetic ground state among collinear orders", "method": {"name": "r²SCAN", "program": "dft", "known_error": "On metals of V to Ni other than oxides and halides in our tests, it told rightly whether a magnet has a net moment or is an antiferromagnet in 82 of 96, made strong magnets' net moments 14% too large on average, and gave moments to 13 of 22 that have no magnetic order. Its competing phases and elements may have used any of our builds. Put on one zero, their energies agreed within 0.13 meV per atom in nine of ten, but about one magnetic run in fifty ended in another state."}, "notes": ["The moments are spins alone, and a site's is that within a sphere whose radius is about 0.4 of its atom's shortest bond.", "A label such as Co1 counts that element's sites, in the structure's order.", "The polarisation is averaged over about 0.1 eV.", "Moments that are too large can reverse the polarisation's sign, as they do in iron.", "r²SCAN puts the magnetic metals Cr, Fe and Co too low in energy beside many of their compounds, so one that has been made can seem unstable, most of all where that element is among its competing phases.", "In our tests r²SCAN made most magnetic metals' net moments too large, a few by over half. A weak moment can be several times too large, and even a large one may not be real."], "caution": "Some of these results are doubtful; see the notes after them.", "values": {"magnetic_order": "ferromagnetic", "kind_of_order_is_decided_in_this_method": false, "net_moment_μB_per_formula_unit": 3.44, "magnetisation_T": 0.29, "site_moments_μB": {"Sc": -0.17, "Nb": -0.19, "Co1": 0.36, "Co2": 1.14}, "spin_polarisation_at_fermi_level_percent": 77, "list_of_orders": [{"order": "parallel spins", "energy_meV_per_magnetic_atom": 0}, {"order": "spins opposed in none of the Co1–Co2 pairs at 2.73 Å, half of the Co2–Co2 pairs at 2.87 Å, none of the Co1–Co1 pairs at 3.19 Å and all of the Co1–Co2 pairs at 4.49 Å (0.9 to 1.3 μB on only 9/10 of the Co)", "energy_meV_per_magnetic_atom": 5.7}, {"order": "spins opposed in none of the Co1–Co2 pairs at 2.73 Å, none of the Co2–Co2 pairs at 2.87 Å, half of the Co1–Co1 pairs at 3.19 Å and none of the Co1–Co2 pairs at 4.49 Å", "energy_meV_per_magnetic_atom": 15.3}]}, "structure": {"cell": {"a": 9.253, "c": 3.187}, "sites": [["Sc", "4g", 0.1747, 0.6747, 0], ["Nb", "2a", 0, 0, 0], ["Co", "2c", 0, 0.5, 0.5], ["Co", "8j", 0.0623, 0.2105, 0.5], ["Si", "4g", 0.3784, 0.8784, 0]], "relaxed_in": "r²SCAN", "starting_structure": "a calculated one from the Alexandria database"}, "ground_state": {"method": "r²SCAN", "program": "dft", "energy_above_hull_meV_per_atom": 82}, "notes_on_the_results": {"notes": ["By their coarse meshes of k-points, the list's energies can be several meV off.", "The magnetic order is undecided, since the lowest states are too close to rank with confidence. One of them has opposed spins and no net moment, and the values are for another.", "This is the lowest state found from 16 collinear starts. The list's distances and energies, per magnetic atom, are from rougher runs with fewer k-points, on the structure relaxed from parallel spins. With the two compared states relaxed and with the full k-points, the best other state (spins opposed in half of the Co1–Co2 pairs at 2.73 Å, half of Co2–Co2 at 2.87 Å, none of Co1–Co1 at 3.19 Å and all of Co1–Co2 at 4.49 Å) lies 0.1 meV per magnetic atom higher. The list leaves out further states, from +17.3 up. The atoms that count as magnetic here are 4/5 of the Co."]}}